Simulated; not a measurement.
{"formula": "Ce5Si3", "space_group": "I4/mcm", "property": "Bader charges", "method": {"name": "r²SCAN, with Bader's analysis of the density", "program": "our DFT code", "known_error": "In our tests on over 100 crystals, our DFT code's and VASP's mean charges of an element differed by 0.01 e in the median, and by about 0.3 e at most, in perchlorates, where our DFT code's match a calculation with all the electrons."}, "notes": ["Sites are numbered by element in the order of the structure's list, and are given only where an element's atoms differ by 0.05 e or more.", "A Bader charge is not an oxidation state: in a salt it's usually smaller, and in an alloy it also counts how the atoms share the space.", "Our own script averages the atoms' charges, and gives any maximum of the density on a bond between two like atoms of a non-metal or metalloid to those atoms.", "Electrons between the atoms, as in an electride, count as an atom's unless the density has a maximum there.", "The remaining notes are on the crystal's structure and ground state.", "r²SCAN leaves the 4f electron of trivalent Ce at the Fermi level, which can make an insulator a metal. A partly filled 4f shell has several states in r²SCAN, and a calculation can end in one that is up to 0.1 eV per atom above the lowest.", "r²SCAN can give a metal moments that are too large, or that the real one lacks, and can choose the wrong order."], "caution": "The crystal's structure or ground state is in some doubt; see the notes after the results.", "values": {"mean_charges_e": {"Ce": 0.95, "Si": -1.59}, "charges_of_unlike_sites_e": {"Ce1": 1.03, "Ce2": 0.94, "Si1": -1.78, "Si2": -1.49}, "mean_basin_volumes_Å3": {"Ce": 23.9, "Si": 26.8}}, "structure": {"cell": {"a": 7.852, "c": 12.971}, "sites": [["Ce", "4c", 0, 0, 0], ["Ce", "16l", 0.1822, 0.6822, 0.1528], ["Si", "4a", 0, 0, 0.25], ["Si", "8h", 0.3882, 0.8882, 0]], "relaxed_in": "r²SCAN", "starting_structure": "a calculated one from the Materials Project"}, "ground_state": {"method": "r²SCAN", "program": "our DFT code", "energy_above_hull_meV_per_atom": 0, "magnetic_order": "ferromagnetic"}, "notes_on_the_results": {"notes": ["The remaining notes are on the crystal's structure and ground state.", "Learned potentials relaxed some other structures of this formula and put them higher, and DFT didn't calculate them, so one may still be lower."]}, "run_times": {"this_property": ["Our DFT code, r²SCAN single point with Bader charges (16 atoms, 245 k-points, spin-polarised): 1.7 min on 16 vCPUs (AMD EPYC)."]}}